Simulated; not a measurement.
{"formula": "Ca2AgF6", "space_group": "P4_2/mnm", "property": "band gap and magnetic moments under pressure", "method": {"name": "r²SCAN, from cells of slightly less and more volume with the shape and atoms relaxed, at 0 K", "program": "dft", "known_error": "In our tests of r²SCAN on nine mostly stiff crystals without moments, the gap's dE/d ln V was on average 1.0 eV from the measured one and its dE/dP 7 meV per GPa, though a soft crystal's error per GPa can be many times that, and those tests say nothing of a magnet's slopes."}, "notes": ["The remaining notes are on the crystal's structure and ground state.", "r²SCAN can choose the wrong magnetic order, or give one to a crystal that really has none."], "caution": "Some of these results are doubtful; see the notes after them.", "structure": {"cell": {"a": 5.044, "c": 10.899}, "sites": [["Ag", "2a", 0, 0, 0], ["Ca", "4e", 0, 0, 0.3328], ["F", "4f", 0.2944, 0.2944, 0], ["F", "8j", 0.3087, 0.3087, 0.3303]], "relaxed_in": "r²SCAN", "starting_structure": "a calculated one from the Alexandria database"}, "values": {"gap_slope_with_pressure_meV_per_GPa": 10.9, "gap_slope_with_log_volume_eV": -0.8, "least_direct_gap_slope_with_log_volume_eV": -0.78, "log_moment_slope_with_log_volume": 0.06, "hydrostatic_bulk_modulus_GPa": 73.4}, "ground_state": {"method": "r²SCAN", "program": "dft", "energy_above_hull_meV_per_atom": 102, "band_gap_eV": 0.87, "magnetic_order": "antiferromagnetic"}, "notes_on_the_results": {"notes": ["With 2% less and more volume (steps of 0.02 in ln V), and the shape and atoms relaxed, in the same magnetic order, the pressure changes by +1.53 and −1.40 GPa, which is a bulk modulus of 73.4 GPa. Each 1% of volume changes a by 0.43% and c by 0.14%.", "The r²SCAN gap changes by +17 meV when squeezed and by −15 meV when stretched, so dE/d ln V is −0.80 eV and dE/dP is 10.9 meV per GPa.", "The gap stays direct, so the least direct gap has nearly the same slope.", "The integral of the spin density's size, which is 0.12 μB per atom, changes by −0.11% when squeezed and by +0.11% when stretched, so d ln m/d ln V is 0.06.", "Its elastic constants didn't settle whether the structure is mechanically stable, and these results are for it with its symmetry kept.", "A slope of under 1 eV in the volume is within the method's error, so even its sign is unsure.", "The remaining notes are on the crystal's structure and ground state.", "Without a U, the gap in r²SCAN of a compound with moments on an open d shell can be several times too narrow."]}, "run_times": {"this_property": ["r²SCAN relaxation in a fixed cell, 6 runs (36 atoms, 72 k-points, spin-polarised): from 32 s (3 steps) to 86 s (4 steps) on 16 vCPUs, summing to 6.6 min.", "r²SCAN single point with band energies, 3 runs (36 atoms, 72 k-points, bands at 15 k-points, spin-polarised): 31 to 63 s each on 16 vCPUs, summing to 2.1 min.", "Together these used 2.3 vCPU-hours."]}}